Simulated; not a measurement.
{"formula": "Rb3TiCl4F2", "space_group": "I4/mmm", "property": "band gap", "method": {"name": "HSE06, without phonons or spin–orbit coupling", "program": "dft", "known_error": "In our tests on 44 magnetic insulators of 3d metals, HSE06 missed the measured gap, mostly an edge of absorption, by 0.7 eV on average, and was usually too wide."}, "notes": ["Whether the gap is direct is judged in the zone of the magnetic cell, which is twice as large as the crystal's primitive cell and folds its bands.", "Excitations within a partly filled d shell can absorb light far below this gap.", "The remaining notes are on the crystal's structure and ground state.", "r²SCAN+U+rVV10 can choose the wrong magnetic order, or give one to a crystal that really has none.", "A U can give moments to a compound with one d electron that really has none, as it does the metal SrVO₃, and VO₂, whose ions really pair."], "caution": "The crystal's structure or ground state is in some doubt; see the notes after the results.", "values": {"band_gap_eV": 3.7, "gap_type": "direct", "least_direct_gap_eV": 3.7, "sizes_of_the_largest_moments_within_atomic_spheres_μB": {"Ti": 0.65}}, "structure": {"cell": {"a": 7.837, "c": 8.944}, "sites": [["Rb", "2a", 0, 0, 0], ["Rb", "4d", 0, 0.5, 0.25], ["Ti", "2b", 0, 0, 0.5], ["Cl", "8h", 0.2756, 0.2756, 0], ["F", "4e", 0, 0, 0.2917]], "relaxed_in": "r²SCAN+U+rVV10 (U = 1.4 eV on Ti)", "starting_structure": "a calculated one, made by putting other elements into a structure from the Materials Project or the Crystallography Open Database and relaxing it with the learned potential PET-OMat"}, "ground_state": {"method": "r²SCAN+U+rVV10", "program": "dft", "energy_above_hull_meV_per_atom": 20, "band_gap_eV": 2.63, "magnetic_order": "antiferromagnetic", "kind_of_order_is_decided_in_this_method": false}, "notes_on_the_results": {"notes": ["The remaining notes are on the crystal's structure and ground state.", "The magnetic order is undecided, since the lowest states are too close to rank with confidence. The spins lie 7.1 Å or more apart and hardly couple, so they would be paramagnetic at all but the lowest temperatures.", "The gap depends on the order: in r²SCAN+U+rVV10 and on the same k-points, another state, with a net moment of 1.0 μB per formula unit, has a gap that is 0.06 eV narrower."]}, "run_times": {"this_property": ["HSE06 single point with band energies (20 atoms, 16 k-points, bands at 3 k-points, spin-polarised): 61 s on 16 vCPUs (Intel Xeon)."]}}